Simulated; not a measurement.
{"formula": "CsAlF4", "space_group": "P-62m", "property": "dielectric response", "method": {"name": "r²SCAN perturbation theory, at 0 K", "program": "dft", "known_error": "In our tests against measurements, in r²SCAN, electronic permittivities of main-group and closed-shell compounds were typically 4% too high (65 crystals), and static ones under 20 were 4% off (85, mostly measured at room temperature)."}, "notes": ["The indices and the reflectance, at normal incidence, hold well below the gap and above the vibrations, and the polarisability is by Clausius and Mossotti's relation. A single permittivity is a mean over directions, and the single index and the reflectance follow from the mean electronic permittivity. The principal indices are listed lowest first, and the birefringence is their spread.", "Tensors have x along a and y in the plane of a and b, and a Born tensor is that of the atom at its site's listed position, with a row for each direction of the field. An element's sites are numbered in the structure's order.", "The listed frequencies are harmonic, at Γ and transverse, with each degenerate set given once. Stability away from Γ wasn't calculated.", "The static permittivity is for a cell that keeps its shape, so it leaves out any part from a piezoelectric strain.", "The remaining notes are on the crystal's structure and ground state.", "The gap of a halide in r²SCAN is typically 25 to 35% too narrow, by our tests."], "structure": {"cell": {"a": 9.467, "c": 3.717}, "sites": [["Cs", "3f", 0.4305, 0, 0], ["Al", "3g", 0.7828, 0, 0.5], ["F", "3f", 0.7908, 0, 0], ["F", "3g", 0.1546, 0, 0.5], ["F", "6k", 0.1572, 0.7357, 0.5]], "relaxed_in": "r²SCAN", "starting_structure": "a measured one from the Crystallography Open Database"}, "values": {"static_permittivity": 6.09, "electronic_permittivity": 2.08, "ionic_permittivity": 4.01, "refractive_index": 1.44, "principal_refractive_indices": [1.435, 1.435, 1.458], "birefringence": 0.023, "reflectance_below_the_gap": 0.033, "electronic_polarisability_Å3_per_formula_unit": 6.08, "static_permittivity_tensor": [[5.66, 0, 0], [0, 5.66, 0], [0, 0, 6.95]], "electronic_permittivity_tensor": [[2.06, 0, 0], [0, 2.06, 0], [0, 0, 2.13]], "born_charges_e": [{"site": "Cs", "mean": 1.33, "tensor": [[1.49, 0, 0], [0, 1.2, 0], [0, 0, 1.32]]}, {"site": "Al", "mean": 2.9, "tensor": [[2.85, 0, 0], [0, 2.84, 0], [0, 0, 3.01]]}, {"site": "F1", "mean": -1.06, "tensor": [[-0.75, 0, 0], [0, -0.78, 0], [0, 0, -1.65]]}, {"site": "F2", "mean": -1.06, "tensor": [[-0.88, 0, 0], [0, -1.54, 0], [0, 0, -0.76]]}, {"site": "F3", "mean": -1.05, "tensor": [[-1.11, -0.03, 0], [0, -1.1, 0], [0, 0, -0.96]]}], "infrared_active_frequencies_cm-1": [55, 80, 96, 157, 180, 239, 244, 289, 314, 369, 407, 538, 574, 634, 676], "permittivity_that_each_adds": [0.37, 0.76, 1.32, 0.04, 0.02, 0.09, 0.03, 0.01, 0.65, 0.28, 0.01, 0.11, 0.04, 0.18, 0.11], "other_optical_frequencies_cm-1": [51, 65, 69, 88, 118, 200, 203, 208, 216, 245, 250, 298, 322, 388, 425, 491, 529, 650, 695], "highest_polar_longitudinal_frequency_cm-1": 730}, "ground_state": {"method": "r²SCAN", "program": "dft", "energy_above_hull_meV_per_atom": 0, "magnetic_order": "none"}, "notes_on_the_results": {"notes": ["Of the 4.01 that the ions add to the mean permittivity, 1.32 comes from the vibration at 96 cm⁻¹ (kinetic energy 59% Cs and 33% F), 0.76 from that at 80 cm⁻¹ (44% Cs, 41% F and 15% Al) and 0.65 from that at 314 cm⁻¹ (60% Al and 40% F). The lowest vibration that adds 0.1 or more is at 55 cm⁻¹ (83% Cs and 12% F), and adds 0.37. The polar vibrations' mean frequency, weighted by what each adds and taken over inverse squares, is 100 cm⁻¹.", "The lowest optical vibration's kinetic energy is 99% Cs, and the highest one's 59% Al and 41% F."]}, "run_times": {"this_property": ["r²SCAN DFPT Γ-point phonons, permittivity and Born charges with their ground state (18 atoms, 54 k-points, further k-points of its own for the field's response): 38 s on 16 vCPUs (AMD EPYC)."]}}